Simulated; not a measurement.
{"formula": "Ti6IrGe2", "space_group": "P-62m", "property": "relaxed structure and formation energy", "method": {"name": "r²SCAN", "program": "dft", "known_error": "On alloys and other crystals with few anions or none in our tests, it missed measured formation enthalpies by 0.05 eV per atom and volumes by 1.5% on average. Its competing phases and elements may have used any of our builds. Put on one zero, their energies agreed within 0.13 meV per atom in nine of ten, but about one magnetic run in fifty ended in another state."}, "notes": ["A learned potential took the relaxation's first steps, and DFT finished it. No distortion of lower symmetry was looked for, except any that an order of spins or orbitals brings, so the crystal may be unstable against one.", "The values with spin–orbit coupling rest on a further run, with no atom moved and the spins started along c. All the others leave it out.", "The hull is built from a list of measured and predicted phases of these elements, in the same method. Most of those were relaxed by a learned potential and then loosely by DFT, which in a few left the potential's cell as it was.", "In our tests the cohesive energies of 22 transition metals missed by 0.4 eV per atom on average, and a compound carries its elements' errors in proportion.", "The states at the Fermi level are averaged over about 0.1 eV.", "A label such as Ti1 counts that element's sites, in the structure's order.", "The formation energy is relative to ω-Ti (lower in r²SCAN than its usual form), fcc Ir and diamond Ge.", "Our list of phases has no other structure of this formula, so none was compared.", "r²SCAN can give a metal moments that are too large, or that the real one lacks, and can choose the wrong order."], "values": {"formation_energy_eV_per_atom": -0.646, "energy_above_hull_meV_per_atom": 67, "cohesive_energy_eV_per_atom": 5.42, "band_gap_eV": 0.0, "states_at_fermi_level_per_eV_per_atom": 0.57, "unenhanced_sommerfeld_coefficient_mJ_per_K2_per_mol_of_atoms": 1.34, "density_g_per_cm3": 7.03, "volume_Å3_per_atom": 16.39, "magnetic_order": "antiferromagnetic", "kind_of_order_is_decided_in_this_method": true, "net_moment_μB_per_formula_unit": 0.0, "formation_energy_with_spin_orbit_eV_per_atom": -0.648, "band_gap_with_spin_orbit_eV": 0.0, "states_at_fermi_level_with_spin_orbit_per_eV_per_atom": 0.61, "dimensions_of_bonding": 3, "is_polar": false, "nearest_neighbours_Å": {"Ti–Ir": 2.51, "Ti–Ge": 2.69}, "neighbours": {"Ti1": "4 Ge at 2.73 Å, 8 Ti (2 at 2.89, 4 at 3.05 and 2 at 3.27 Å) and 1 Ir at 2.93 Å", "Ti2": "2 Ir at 2.51 Å, 2 Ge at 2.69 Å and 10 Ti at 2.89 to 3.31 Å", "Ir": "9 Ti (6 at 2.51 and 3 at 2.93 Å)", "Ge": "9 Ti (3 at 2.69 and 6 at 2.73 Å)"}, "shortest_distances_of_other_pairs_Å": {"Ir–Ir": 3.27, "Ge–Ge": 3.27}, "lowest_mixture_of_other_formulas": [{"formula": "Ti5Ge3", "space_group": "P6_3/mcm", "share_of_atoms": 0.593, "formation_energy_eV_per_atom": -0.75, "structure_is_from": "the Materials Project"}, {"formula": "Ti3Ir", "space_group": "Pm-3n", "share_of_atoms": 0.296, "formation_energy_eV_per_atom": -0.614, "structure_is_from": "the Materials Project"}, {"formula": "Ti2Ir", "space_group": "I4/mmm", "share_of_atoms": 0.111, "formation_energy_eV_per_atom": -0.781, "structure_is_by_analogy": true}], "energy_above_that_mixture_meV_per_atom": 67}, "structure": {"cell": {"a": 7.221, "c": 3.266}, "sites": [["Ti", "3f", 0.4058, 0, 0], ["Ti", "3g", 0.7356, 0, 0.5], ["Ir", "1a", 0, 0, 0], ["Ge", "2d", "1/3", "2/3", 0.5]], "relaxed_in": "r²SCAN", "before_relaxation": {"source": "a guess, made by putting other elements into a known structure and scaling its cell", "space_group": "P-62m", "cell": {"a": 7.366, "c": 3.213}, "sites": [["Ti", "3f", 0.3867, 0, 0], ["Ti", "3g", 0.7511, 0, 0.5], ["Ir", "1a", 0, 0, 0], ["Ge", "2d", "1/3", "2/3", 0.5]]}}, "run_times": {"relaxation_and_ground_state": ["The learned potential PET-MAD, first guess at the structure, which DFT may not use (9 atoms): 12 s on 4 vCPUs (AMD EPYC).", "r²SCAN single point, 20 runs (9 atoms): from 11 s (275 k-points, light settings) to 34 s (432 k-points, spin-polarised, light settings) on 4 vCPUs (AMD EPYC), summing to 6.9 min.", "r²SCAN single point, 9 runs (spin-polarised): from 12 s (9 atoms, 275 k-points, light settings) to 55 s (18 atoms, 392 k-points) on 16 vCPUs (AMD EPYC), summing to 4.5 min.", "r²SCAN relaxation, 2 runs (9 atoms): 23 s (300 k-points, 6 steps) and 27 s (297 k-points, 5 steps) on 4 vCPUs (AMD EPYC).", "r²SCAN relaxation (18 atoms, 150 k-points, spin-polarised, 6 steps): 63 s on 16 vCPUs (AMD EPYC).", "r²SCAN single point with band energies (18 atoms, 392 k-points, bands at 137 k-points, spin-polarised): 1.9 min on 16 vCPUs (AMD EPYC).", "r²SCAN single point with density of states (18 atoms, 64 k-points, 512-point k-mesh for the density of states, spin-polarised): 40 s on 16 vCPUs (AMD EPYC).", "r²SCAN+SOC single point with density of states (18 atoms, 64 k-points, 512-point k-mesh for the density of states): 1.7 min on 16 vCPUs (AMD EPYC).", "Together these used 3.1 vCPU-hours."]}}